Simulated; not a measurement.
{"material": "amorphous SiO₂/largely crystalline HfO₂ with an oxide layer of 75% Lu and 25% V", "family": "dipole layers between amorphous silica and largely crystalline hafnia", "design": {"dopant": "Lu", "codopant": "V", "share": 25}, "added_cations_1e14_per_cm2": {"Lu": 5.44, "V": 1.81}, "method": "Learned potentials made this structure. NEP89 quenched the two films, and PET-MAD relaxed them, and then, with every mass set to 25 u, melted the middle of the stack at 5000 K, held it at 3200 K for 4.5 ps, cooled it to 1400 K in 9 ps and then to 100 K, and relaxed it. r²SCAN at 500 eV (PAW, Γ point, dipole correction) then relaxed it for up to 12 steps, towards 0.12 eV/Å. Atoms tagged 0 stayed where the potentials put them, and those tagged 2 moved as one body. The undoped stacks' and crystalline oxides' values were calculated beforehand in the DFT code, with the same PAW files. A threshold shift is the vacuum step of a blank, which is the same stack with a layer of HfO₂, less this stack's.", "check_against_measurements": "This method missed its check: for six elements, differences between mean shifts were 0.32 V off, where 0.25 was allowed and predicting no change gives 0.44. That supports a large change's direction, and not its size. The other quantities are unchecked. No measured shift was compared for Lu. No measured shift was compared for V.", "limits": "There is no silicon channel, gate metal or fixed charge, and the layer was put at the interface by hand. The potentials have no explicit long-range electrostatics. PET-MAD's energies favour large dipoles more than r²SCAN's do, so it probably exaggerates differences between layers. The slab's free faces can set its gap. The melt's height is fixed by an assumed volume for each oxide, which the added thickness mostly repeats.", "note": "This is one small glass. Its step scatters from glass to glass by 0.6 to 1.2 V, depending on the layer, so only the mean of many is a prediction. A state's shares are as the DFT code divides it among the atoms, and another division would give other shares.", "zero_of_the_shifts": "The blank only adds HfO₂ to HfO₂, which should shift nothing, yet its vacuum step lies 0.26 ± 0.05 V from that of the stack with no layer, for an unknown cause. So the zero of these shifts is unsure by about that much, and those from the blank were mostly more negative than the measured ones. This layer's mean shift is negative from the blank and positive from the stack with no layer, so the calculation doesn't show which way it moves a threshold.", "threshold_shift_of_all_cells_V": {"mean": -0.107, "standard_error": 0.081, "cells": 127, "mean_from_the_stack_with_no_layer": 0.166}, "r2SCAN": {"vacuum_step_hafnia_less_silica_eV": -1.94, "slab_gap_eV": 2.493, "highest_filled_state_shares": {"Si": 0.01, "O": 0.92, "Hf": 0.01, "Lu": 0.05, "V": 0.0}, "lowest_empty_state_shares": {"Si": 0.01, "O": 0.28, "Hf": 0.0, "Lu": 0.02, "V": 0.69}, "threshold_shift_V": 0.008, "largest_force_left_eV_per_angstrom": 0.093, "dopants": {"Lu": {"effective_coordination_number": 5.07, "oxygen_bond_angstrom": 2.185, "share_of_its_oxygens_on_Si": 0.29, "share_of_its_oxygens_on_Hf": 0.58}, "V": {"effective_coordination_number": 3.98, "oxygen_bond_angstrom": 1.705, "share_of_its_oxygens_on_Si": 0.5, "share_of_its_oxygens_on_Hf": 0.12}}, "Si_O_Si_bridges": 42, "oxygens_on_one_Si": 12, "O_O_bonds": 0}, "structure_from_the_learned_potentials": {"cell_angstrom": [10.5, 10.5, 29.0], "elements": "Si O O O O Si Si O O O Si O Si O O Si Si O Si Si O O O O O O O Si O O Si O O O O O O O Si O Si Si O O Si O Si O O O O Si O O O O Si O O O Si O O Si O O Si O O Si Si Si O Hf Hf O O O O O O O O Hf O Hf O O O O O Hf O Hf O Hf O O O O O Hf Hf O O Hf Hf O O O O O Hf Hf O O O O Hf Hf O O O O Hf Hf O O O O Hf Hf O O Hf Hf O Hf Hf O O O Hf O Lu O O Lu O O O O O O O Lu V V O Lu Lu O O O Lu O", "tags": "0000010110110111001010101011001011000011011001010110110111100001101001002212221211111122212121211221211122121112221111221221121112222221122122111111111111111111111111", "positions_angstrom": [[2.89, 8.423, 5.743], [7.888, 6.806, 6.092], [8.286, 2.009, 7.07], [9.665, 8.575, 5.595], [4.387, 8.602, 5.168], [9.038, 0.262, 12.152], [6.776, 9.222, 8.625], [4.106, 3.575, 9.694], [8.679, 4.049, 16.125], [8.072, 8.752, 7.761], [1.975, 8.997, 10.926], [7.636, 1.014, 11.983], [1.938, 3.24, 6.81], [6.938, 10.382, 9.682], [7.352, 5.688, 10.749], [8.152, 6.58, 9.614], [1.843, 8.073, 8.284], [3.144, 2.26, 6.331], [6.439, 6.19, 12.029], [1.388, 6.0, 6.285], [5.74, 1.923, 10.564], [4.971, 0.527, 5.578], [5.93, 2.279, 13.997], [1.742, 9.541, 5.386], [5.262, 7.264, 11.609], [8.966, 5.626, 8.28], [7.125, 6.776, 13.358], [5.585, 1.021, 15.111], [0.643, 9.047, 7.743], [0.4, 2.81, 6.506], [0.677, 1.038, 9.942], [2.182, 4.626, 6.047], [9.966, 7.114, 13.343], [9.484, 1.465, 16.113], [7.006, 9.18, 5.333], [5.868, 2.868, 6.022], [1.496, 6.551, 7.817], [10.315, 5.756, 5.988], [9.772, 7.908, 11.967], [6.913, 7.706, 9.396], [8.16, 8.385, 6.167], [6.399, 0.54, 11.075], [8.721, 9.173, 12.183], [10.125, 0.452, 6.115], [8.85, 5.644, 6.656], [1.662, 2.206, 10.453], [0.329, 9.528, 6.205], [2.221, 7.862, 9.815], [4.987, 1.571, 8.082], [10.027, 0.764, 11.015], [9.385, 7.202, 10.529], [9.874, 1.693, 7.087], [1.713, 10.291, 9.976], [0.675, 8.7, 11.783], [2.157, 7.042, 5.308], [5.56, 9.934, 11.895], [4.703, 8.605, 12.367], [2.212, 4.48, 11.275], [1.014, 4.006, 13.845], [5.635, 9.435, 7.498], [4.702, 1.822, 6.489], [6.578, 3.609, 8.384], [3.113, 8.473, 7.36], [2.269, 4.496, 12.951], [9.724, 0.756, 13.542], [1.97, 3.516, 8.395], [2.491, 3.51, 9.962], [10.328, 1.296, 8.572], [8.047, 4.34, 6.192], [5.392, 2.719, 9.188], [7.188, 3.207, 6.914], [5.518, 9.542, 5.885], [3.512, 2.11, 22.004], [0.011, 0.64, 23.398], [3.498, 10.052, 19.653], [7.007, 2.109, 22.009], [5.257, 4.597, 23.774], [5.262, 7.038, 23.825], [5.199, 8.692, 20.092], [5.263, 9.846, 23.771], [8.743, 3.581, 20.0], [0.034, 8.788, 18.052], [8.775, 9.015, 20.066], [1.725, 2.21, 18.539], [5.245, 6.029, 19.871], [0.01, 4.905, 19.615], [0.008, 4.637, 21.817], [0.006, 7.361, 22.012], [0.017, 9.888, 21.813], [7.266, 1.196, 18.756], [1.764, 9.844, 23.768], [7.141, 5.231, 16.385], [3.509, 4.638, 21.819], [3.526, 4.881, 19.67], [0.01, 2.112, 22.011], [8.782, 7.5, 18.382], [1.871, 7.339, 16.125], [3.51, 7.358, 22.015], [8.758, 4.597, 23.773], [6.981, 8.745, 18.166], [7.014, 7.357, 22.006], [7.005, 4.863, 19.755], [1.784, 7.382, 18.241], [5.614, 7.116, 16.289], [1.764, 1.785, 23.821], [3.512, 0.639, 23.396], [5.25, 2.178, 18.439], [8.756, 7.041, 23.832], [6.735, 3.805, 17.97], [3.462, 0.924, 18.071], [10.48, 6.309, 18.011], [3.516, 9.883, 21.814], [7.01, 5.891, 23.401], [8.758, 3.227, 22.3], [7.054, 6.224, 18.187], [5.359, 3.488, 20.172], [3.555, 6.226, 17.987], [1.776, 5.993, 19.784], [7.009, 0.642, 23.4], [8.759, 8.477, 22.297], [0.248, 3.661, 17.961], [1.757, 4.593, 23.773], [8.764, 9.85, 23.765], [3.495, 8.814, 17.963], [5.239, 7.433, 18.341], [1.759, 8.474, 22.297], [1.796, 8.659, 20.048], [10.261, 1.179, 18.749], [1.85, 0.701, 19.975], [5.258, 1.79, 23.827], [5.259, 3.229, 22.299], [5.263, 8.475, 22.298], [1.754, 7.036, 23.827], [7.01, 9.887, 21.816], [0.005, 5.889, 23.403], [6.87, 10.034, 19.703], [1.68, 3.51, 20.177], [1.76, 3.227, 22.297], [3.507, 5.889, 23.404], [5.787, 4.695, 12.442], [8.758, 1.79, 23.826], [7.011, 4.635, 21.818], [0.151, 10.013, 19.691], [5.699, 1.76, 16.547], [0.227, 3.324, 15.673], [1.632, 1.923, 16.484], [0.826, 9.845, 15.324], [2.696, 0.106, 16.228], [3.21, 9.03, 11.928], [4.726, 8.283, 13.964], [5.406, 4.738, 15.151], [6.624, 10.354, 14.879], [8.803, 6.16, 19.921], [4.063, 0.568, 14.864], [5.151, 0.713, 19.902], [10.369, 7.576, 15.314], [5.145, 3.766, 13.73], [9.806, 0.104, 15.147], [3.517, 3.395, 13.359], [3.728, 6.751, 15.188], [8.699, 2.502, 17.973], [8.878, 9.219, 15.328], [2.884, 5.867, 13.524], [3.524, 3.411, 18.325], [6.851, 8.275, 14.896], [8.443, 6.891, 16.23]]}, "structure_after_r2SCAN": {"cell_angstrom": [10.5, 10.5, 29.0], "elements": "Si O O O O Si Si O O O Si O Si O O Si Si O Si Si O O O O O O O Si O O Si O O O O O O O Si O Si Si O O Si O Si O O O O Si O O O O Si O O O Si O O Si O O Si O O Si Si Si O Hf Hf O O O O O O O O Hf O Hf O O O O O Hf O Hf O Hf O O O O O Hf Hf O O Hf Hf O O O O O Hf Hf O O O O Hf Hf O O O O Hf Hf O O O O Hf Hf O O Hf Hf O Hf Hf O O O Hf O Lu O O Lu O O O O O O O Lu V V O Lu Lu O O O Lu O", "tags": "0000010110110111001010101011001011000011011001010110110111100001101001002212221211111122212121211221211122121112221111221221121112222221122122111111111111111111111111", "positions_angstrom": [[2.89, 8.423, 5.743], [7.888, 6.806, 6.092], [8.286, 2.009, 7.07], [9.665, 8.575, 5.595], [4.387, 8.602, 5.168], [9.081, 0.255, 12.053], [6.776, 9.222, 8.625], [4.11, 3.574, 9.673], [8.734, 4.098, 15.664], [8.072, 8.752, 7.761], [2.03, 9.052, 10.875], [7.716, 1.056, 11.893], [1.938, 3.24, 6.81], [6.978, 10.408, 9.639], [7.539, 5.778, 10.801], [8.199, 6.631, 9.552], [1.843, 8.073, 8.284], [3.144, 2.26, 6.331], [6.513, 6.171, 12.016], [1.388, 6.0, 6.285], [5.785, 1.975, 10.539], [4.971, 0.527, 5.578], [5.97, 2.335, 13.554], [1.742, 9.541, 5.386], [5.469, 7.371, 11.615], [8.966, 5.626, 8.28], [7.1, 6.487, 13.497], [5.679, 1.072, 14.656], [0.643, 9.047, 7.743], [0.4, 2.81, 6.506], [0.734, 1.05, 9.898], [2.182, 4.626, 6.047], [9.979, 7.023, 13.065], [9.522, 1.449, 15.844], [7.006, 9.18, 5.333], [5.868, 2.868, 6.022], [1.496, 6.551, 7.817], [10.315, 5.756, 5.988], [9.833, 7.958, 11.788], [6.899, 7.693, 9.363], [8.16, 8.385, 6.167], [6.456, 0.6, 11.015], [8.734, 9.164, 12.124], [10.125, 0.452, 6.115], [8.85, 5.644, 6.656], [1.659, 2.244, 10.471], [0.329, 9.528, 6.205], [2.216, 7.867, 9.812], [4.987, 1.571, 8.082], [10.066, 0.659, 10.896], [9.47, 7.368, 10.308], [9.874, 1.693, 7.087], [1.826, 10.342, 9.909], [0.718, 8.805, 11.742], [2.157, 7.042, 5.308], [5.589, 10.019, 11.818], [4.778, 8.686, 12.304], [2.162, 4.633, 11.058], [1.036, 4.246, 13.586], [5.635, 9.435, 7.498], [4.702, 1.822, 6.489], [6.578, 3.609, 8.384], [3.113, 8.473, 7.36], [2.312, 4.629, 12.695], [9.862, 0.811, 13.369], [1.97, 3.516, 8.395], [2.495, 3.526, 9.915], [10.328, 1.296, 8.572], [8.047, 4.34, 6.192], [5.395, 2.733, 9.168], [7.188, 3.207, 6.914], [5.518, 9.542, 5.885], [3.608, 2.162, 21.508], [0.107, 0.691, 22.901], [3.599, 10.099, 19.164], [7.103, 2.161, 21.512], [5.352, 4.649, 23.277], [5.358, 7.09, 23.328], [5.31, 8.744, 19.62], [5.359, 9.898, 23.274], [8.84, 3.628, 19.523], [0.142, 8.846, 17.576], [8.857, 9.061, 19.575], [1.81, 2.232, 18.032], [5.335, 6.06, 19.437], [0.114, 4.942, 19.134], [0.104, 4.689, 21.32], [0.102, 7.413, 21.515], [0.112, 9.94, 21.316], [7.332, 1.254, 18.282], [1.86, 9.896, 23.271], [7.212, 5.317, 15.868], [3.604, 4.69, 21.322], [3.617, 4.897, 19.18], [0.105, 2.164, 21.514], [8.873, 7.534, 17.952], [1.97, 7.312, 15.752], [3.605, 7.41, 21.518], [8.853, 4.649, 23.276], [7.059, 8.807, 17.652], [7.11, 7.409, 21.509], [7.095, 4.895, 19.27], [1.883, 7.425, 17.817], [5.749, 7.08, 15.949], [1.859, 1.837, 23.324], [3.608, 0.691, 22.899], [5.324, 2.225, 17.957], [8.851, 7.093, 23.335], [6.792, 3.868, 17.482], [3.564, 0.966, 17.585], [10.578, 6.363, 17.559], [3.611, 9.935, 21.317], [7.106, 5.943, 22.904], [8.854, 3.279, 21.803], [7.171, 6.265, 17.763], [5.431, 3.532, 19.68], [3.667, 6.256, 17.524], [1.879, 6.027, 19.323], [7.104, 0.693, 22.903], [8.855, 8.529, 21.8], [0.355, 3.71, 17.458], [1.853, 4.645, 23.276], [8.859, 9.902, 23.268], [3.61, 8.846, 17.479], [5.355, 7.451, 17.939], [1.855, 8.526, 21.8], [1.902, 8.709, 19.574], [10.315, 1.265, 18.366], [1.949, 0.738, 19.462], [5.353, 1.842, 23.33], [5.354, 3.281, 21.802], [5.358, 8.527, 21.801], [1.849, 7.088, 23.33], [7.106, 9.939, 21.319], [0.1, 5.941, 22.906], [6.962, 10.089, 19.206], [1.779, 3.546, 19.679], [1.856, 3.279, 21.8], [3.602, 5.941, 22.907], [5.697, 4.724, 12.14], [8.853, 1.842, 23.33], [7.106, 4.687, 21.321], [0.236, 10.074, 19.206], [5.758, 1.815, 16.083], [0.236, 3.306, 15.246], [1.66, 1.835, 15.999], [0.995, 9.752, 14.953], [2.861, 0.052, 15.762], [3.277, 9.04, 11.854], [4.804, 8.372, 13.891], [5.324, 4.686, 14.857], [6.756, 10.428, 14.509], [8.916, 6.195, 19.476], [4.166, 0.622, 14.366], [5.239, 0.755, 19.421], [10.489, 7.567, 14.996], [5.075, 3.773, 13.412], [9.998, 0.099, 14.939], [3.444, 3.392, 13.04], [3.85, 6.688, 14.969], [8.743, 2.582, 17.536], [9.012, 9.264, 15.039], [3.06, 5.939, 13.216], [3.593, 3.455, 17.81], [6.977, 8.357, 14.706], [8.544, 6.972, 15.872]]}, "run_times": ["melt and quench of 2 cells with the learned potential PET-MAD, 64 runs (166 atoms): 2,154 to 5,784 s each on 4 vCPUs (AMD EPYC, Intel Xeon).", "r²SCAN relaxation, 128 runs (166 atoms): 105 to 1,331 s each on 16 vCPUs (AMD EPYC, Intel Xeon).", "HSE06 single point, 4 runs (166 atoms): 448 to 877 s each on 16 vCPUs (AMD EPYC, Intel Xeon)."]}